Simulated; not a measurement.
{"formula": "Ba3La3Cu6O14", "space_group": "Fmm2", "property": "plasma frequency and Fermi velocity", "method": {"name": "r²SCAN", "program": "The DFT code and BoltzTraP2 26.3.1", "known_error": "In our tests on 28 metals, its plasma frequencies missed the measured ones by 13% in the median and were mostly too high, most of all in the magnets Fe and FeSn, at 1.7 and 2.6 times the measured."}, "notes": ["BoltzTraP2 interpolated the bands from 504 irreducible k-points. The sums over the Fermi surface are at 300 K, without spin–orbit coupling. The plasma frequency is Drude's, unscreened. All electrons are taken to have one mean free path λ, which isn't calculated. Correlations that make electrons heavier are left out.", "These are the figures of the magnetic order that is given, and can change much with that order.", "The remaining notes are on the crystal's structure and ground state.", "r²SCAN binds monovalent Cu in oxides too weakly against divalent Cu and the metal, by about 0.1 eV for each Cu atom in our test against measurement. So it makes Cu₂O unstable against CuO and Cu, though the real one is stable.", "Without a U, r²SCAN can turn an insulating oxide or halide with moments into a metal.", "r²SCAN can give a metal moments that are too large, or that the real one lacks, and can choose the wrong order."], "caution": "Some of these results are doubtful; see the notes after them.", "structure": {"cell": {"a": 7.709, "b": 7.852, "c": 23.353}, "sites": [["Ba", "4a", 0, 0, 0], ["Ba", "4a", 0, 0, 0.1808], ["Ba", "4a", 0, 0, 0.5019], ["La", "4a", 0, 0, 0.3403], ["La", "4a", 0, 0, 0.6819], ["La", "4a", 0, 0, 0.8406], ["Cu", "8b", 0.25, 0.25, 0.0927], ["Cu", "8b", 0.25, 0.25, 0.2637], ["Cu", "8b", 0.25, 0.25, 0.4169], ["O", "8b", 0.25, 0.25, 0.014], ["O", "8b", 0.25, 0.25, 0.1717], ["O", "8c", 0, 0.2419, 0.7687], ["O", "8c", 0, 0.2487, 0.4058], ["O", "8d", 0.2158, 0, 0.5987], ["O", "8d", 0.249, 0, 0.7706], ["O", "8d", 0.2506, 0, 0.407]], "relaxed_in": "r²SCAN", "starting_structure": "a calculated one from the Materials Project"}, "values": {"plasma_frequency_eV": 1.7, "rms_fermi_velocity_1e5_m_per_s": 5.05, "resistivity_times_mean_free_path_1e-16_ohm_m2": 86.6, "lowest_plasma_frequency_eV": 0.14, "highest_plasma_frequency_eV": 2.92, "resistivity_times_mean_free_path_along_best_axis_1e-16_ohm_m2": 29.2, "resistivity_times_mean_free_path_along_worst_axis_1e-16_ohm_m2": null}, "ground_state": {"method": "r²SCAN", "program": "dft", "energy_above_hull_meV_per_atom": 12, "magnetic_order": "antiferromagnetic"}, "notes_on_the_results": {"notes": ["The plasma frequency is 2.92 eV along b, 0.27 along a and 0.14 along c, with a root mean square of 1.70. On their own k-mesh, these sums have 0.059 states per eV and atom at the Fermi level.", "The resistivity times λ is 29.2 × 10⁻¹⁶ Ω m² along b, 3200 along a and 11000 along c, with a harmonic mean of 86.6. A product of over 999 isn't given as a value, since it is only rough, and the k-mesh's noise can make it far too low.", "A plasma frequency under 0.2 eV may be mostly the k-mesh's noise.", "Its free electrons move almost only along one direction. Such a metal often opens a gap by a Peierls distortion, which needs a larger cell or less symmetry than the relaxation allows."]}, "run_times": {"this_property": ["r²SCAN single point with band energies, 6 runs (26 atoms, 243 k-points, spin-polarised): from 1.9 min (bands at 184 k-points) to 13 min (bands at 320 k-points) on 16 vCPUs, summing to 38 min.", "BoltzTraP2, band interpolation and Boltzmann transport, 3 runs (26 atoms, 10 bands): from 4 s (78 irreducible k-points) to 5 s (504 irreducible k-points) on 4 vCPUs (AMD EPYC), summing to 13 s.", "Together these used 10 vCPU-hours."]}}